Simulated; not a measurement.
{"material": "amorphous BInO₃ on 4H-SiC", "family": "amorphous insulators on GaN and silicon carbide", "design": {"channel": "4H-SiC", "host": "B", "guest": "In", "share": 0.5, "nitrogen": 0}, "what": "band alignment of amorphous BInO₃ on 4H-SiC(0001)", "method": "The line-up is the mean of 10 stacks in r²SCAN, and the insulator's edges are the median of 6 vibrating cells in dielectric-dependent PBE0. All were quenched with the learned potential PET-MAD. The channel's edges are HSE06's, with spin–orbit coupling. The code is our DFT code, but for the channel's lattice and spin–orbit shift and the permittivity, which are VASP's. The interfaces are abrupt, with no interlayer. A stack has a gap if r²SCAN gives it over 0.3 eV at its one k-point. The others are averaged in, and the barriers are unsound if they are the majority. The optical permittivity is from r²SCAN in VASP.", "check_against_measurements": {"summary": "Barriers for holes were compared with 18 photoemission values from three groups, mostly of simple oxides on GaN. A change of insulator within one group's values was 0.63 eV off, against 1.03 eV for predicting no change, but among the metal oxides alone it was hardly better than predicting no change. Barriers for electrons failed the same check (1.6 eV off, no better than no change), and oxynitrides, the interface's own dipole and the other properties are unchecked.", "properties": {"barrier for holes": {"bar": "missed, with an error in a change of 0.63 eV, where 0.5 was allowed and predicting no change gives 1.03", "least_change_taken_as_resolved": "0.65 eV"}}, "failed": {"barrier for electrons": "an error in a change of 1.63 eV, against a bar of 0.50 and 1.60 for predicting no change"}}, "known_limit": "Against 12 measured cases on GaN and SiC, ten of this method's conduction edges were within about 0.8 eV, as often high as low. MgO's was about 3 eV too low, and that of an oxide of Al and Ti 1.5 eV too high. So a change in the barrier for electrons between insulators was no better than predicting none.", "caveats": ["By our own rule, a cell is partly crystallised if its cations' strongest Bragg peak is over half a perfect crystal's. Glassy ones have 0.15 to 0.4 of it, and some lie between.", "The hybrid's gaps of these glasses can miss those of real films by about 2 eV either way. Silica's is 9.9 eV against a measured 8.9 (Afanas'ev and Stesmans, 2000), and MgO's barriers on GaN are 2.3 eV for holes and 0.1 for electrons, against a measured 1.2 and 2.8 (Supardan and colleagues, 2019)."], "percent_of_stacks_with_a_gap": 70.0, "channel_gap_ev": 3.137, "values": {"electron_barrier_ev": -1.116, "hole_barrier_ev": 2.866, "insulator_gap_ev": 4.887, "density_g_cm3": 4.615, "optical_permittivity": 3.122}, "standard_errors_of_sampling": {"electron_barrier_ev": 0.094, "hole_barrier_ev": 0.112, "insulator_gap_ev": 0.114, "density_g_cm3": 0.065, "optical_permittivity": 0.034}, "partly_crystallised_but_counted_with_the_rest": {"stacks": "0 of 10", "cells_of_the_glass": "0 of 6"}, "definitions": "The barrier for holes is the channel's valence edge less the insulator's, and that for electrons is the insulator's conduction edge less the channel's. By our own rule, the glass's valence edge passes over one filled level for every 20 anions, which in oxides usually puts it 0.2 to 0.7 eV under the highest, and with nitrogen can put it further. Its conduction edge passes over up to as many empty levels that are spread over fewer than ten atoms.", "run_times": ["r²SCAN and HSE06 on the channel's crystal in our DFT code (8 atoms): 8 s on 16 vCPUs (Intel Xeon).", "melt, quench and vibrations of the glass with PET-MAD, 6 runs (125 atoms): 1,385 to 3,505 s each on 4 vCPUs (AMD EPYC, Intel Xeon).", "r²SCAN relaxation of the glass in our DFT code, 6 runs (125 atoms): 205 to 581 s each on 16 vCPUs (AMD EPYC, Intel Xeon).", "levels of the glass in our DFT code, once with HSE06 and twice with dielectric-dependent PBE0, 6 runs (125 atoms): 385 to 1,865 s each on 16 vCPUs (AMD EPYC, Intel Xeon).", "melt and quench of the insulator on the channel with PET-MAD, 10 runs (295 atoms): 1,582 to 6,451 s each on 16 vCPUs (AMD EPYC).", "r²SCAN relaxation of the stack in our DFT code, 10 runs (391 atoms): 190 to 1,084 s each on 16 vCPUs (AMD EPYC, Intel Xeon)."]}